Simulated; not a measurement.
{"formula": "LaMgMnGe2", "space_group": "I-4m2", "property": "Bader charges", "method": {"name": "r²SCAN, with Bader's analysis of the density", "program": "our DFT code", "known_error": "In our tests on over 100 crystals, our DFT code's and VASP's mean charges of an element differed by 0.01 e in the median, and by about 0.3 e at most, in perchlorates, where our DFT code's match a calculation with all the electrons."}, "notes": ["A Bader charge is not an oxidation state: in a salt it's usually smaller, and in an alloy it also counts how the atoms share the space.", "Our own script averages the atoms' charges, and gives any maximum of the density on a bond between two like atoms of a non-metal or metalloid to those atoms.", "Electrons between the atoms, as in an electride, count as an atom's unless the density has a maximum there.", "The remaining notes are on the crystal's structure and ground state.", "r²SCAN can give a metal moments that are too large, or that the real one lacks, and can choose the wrong order."], "values": {"mean_charges_e": {"La": 1.45, "Mg": 1.55, "Mn": 0.27, "Ge": -1.64}, "mean_basin_volumes_Å3": {"La": 23.5, "Mg": 6.1, "Mn": 17.3, "Ge": 28.8}}, "structure": {"cell": {"a": 4.298, "c": 11.326}, "sites": [["La", "2a", 0, 0, 0], ["Mg", "2c", 0, 0.5, 0.25], ["Mn", "2d", 0, 0.5, 0.75], ["Ge", "4e", 0, 0, 0.3857]], "relaxed_in": "r²SCAN", "starting_structure": "a calculated one from the Open Quantum Materials Database"}, "ground_state": {"method": "r²SCAN", "program": "our DFT code", "energy_above_hull_meV_per_atom": 18, "magnetic_order": "ferromagnetic"}, "run_times": {"this_property": ["Our DFT code, r²SCAN single point with Bader charges (5 atoms, 1,024 k-points, spin-polarised): 65 s on 4 vCPUs (AMD EPYC)."]}}